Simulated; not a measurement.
{"material": "amorphous SiO₂/largely crystalline HfO₂ with an oxide layer of 50% Ba and 50% Pa", "family": "dipole layers between amorphous silica and largely crystalline hafnia", "design": {"dopant": "Ba", "codopant": "Pa", "share": 50}, "added_cations_1e14_per_cm2": {"Ba": 3.63, "Pa": 3.63}, "method": "Learned potentials made this structure. NEP89 quenched the two films, and PET-MAD relaxed them, and then, with every mass set to 25 u, melted the middle of the stack at 5000 K, held it at 3200 K for 4.5 ps, cooled it to 1400 K in 9 ps and then to 100 K, and relaxed it. r²SCAN at 500 eV (PAW, Γ point, dipole correction) then relaxed it for up to 12 steps, towards 0.12 eV/Å. Atoms tagged 0 stayed where the potentials put them, and those tagged 2 moved as one body. The undoped stacks' and crystalline oxides' values were calculated beforehand in the DFT code, with the same PAW files. A threshold shift is the vacuum step of a blank, which is the same stack with a layer of HfO₂, less this stack's.", "check_against_measurements": "This method missed its check: for six elements, differences between mean shifts were 0.32 V off, where 0.25 was allowed and predicting no change gives 0.44. That supports a large change's direction, and not its size. The other quantities are unchecked. No measured shift was compared for Ba. No measured shift was compared for Pa.", "limits": "There is no silicon channel, gate metal or fixed charge, and the layer was put at the interface by hand. The potentials have no explicit long-range electrostatics. PET-MAD's energies favour large dipoles more than r²SCAN's do, so it probably exaggerates differences between layers. The slab's free faces can set its gap. The melt's height is fixed by an assumed volume for each oxide, which the added thickness mostly repeats.", "note": "This is one small glass. Its step scatters from glass to glass by 0.6 to 1.2 V, depending on the layer, so only the mean of many is a prediction. A state's shares are as the DFT code divides it among the atoms, and another division would give other shares.", "zero_of_the_shifts": "The blank only adds HfO₂ to HfO₂, which should shift nothing, yet its vacuum step lies 0.26 ± 0.05 V from that of the stack with no layer, for an unknown cause. So the zero of these shifts is unsure by about that much, and those from the blank were mostly more negative than the measured ones.", "threshold_shift_of_all_cells_V": {"mean": -0.665, "standard_error": 0.073, "cells": 128, "mean_from_the_stack_with_no_layer": -0.401}, "r2SCAN": {"vacuum_step_hafnia_less_silica_eV": 1.403, "slab_gap_eV": 2.61, "highest_filled_state_shares": {"Si": 0.0, "O": 0.94, "Hf": 0.05, "Ba": 0.0, "Pa": 0.0}, "lowest_empty_state_shares": {"Si": 0.0, "O": 0.1, "Hf": 0.0, "Ba": 0.0, "Pa": 0.89}, "threshold_shift_V": -1.8, "largest_force_left_eV_per_angstrom": 0.08, "dopants": {"Ba": {"effective_coordination_number": 6.23, "oxygen_bond_angstrom": 2.731, "share_of_its_oxygens_on_Si": 0.52, "share_of_its_oxygens_on_Hf": 0.52}, "Pa": {"effective_coordination_number": 5.87, "oxygen_bond_angstrom": 2.214, "share_of_its_oxygens_on_Si": 0.21, "share_of_its_oxygens_on_Hf": 0.74}}, "Si_O_Si_bridges": 43, "oxygens_on_one_Si": 10, "O_O_bonds": 0}, "structure_from_the_learned_potentials": {"cell_angstrom": [10.5, 10.5, 31.0], "elements": "Si O O Si Si Si Si O O Si Si O Si O O O O O O Si O O Si O O O O Si O Si O Si O O O O O O Si O O O Si O Si O Si Si O Si O Si Si O O Si O O O O O O O Si O Si O O O O O O O O O O Hf O O O O O O Hf Hf O Hf Hf Hf Hf O Hf O O Hf Hf Hf O O O O O O Hf Hf O O O O O O O Hf O O Hf O O O O O Hf O Hf O O O O O O O Hf O Hf O Hf Hf O O O Hf O Hf Hf O O O O Ba O O Ba O Pa O O Pa O O Pa O Ba Pa Ba O O", "tags": "1110011111001010100011011001101010001010101110000111001010011011011101011112112112111111121112112111212211211121221112212111221212211211211122111111111111111111111111", "positions_angstrom": [[2.802, 8.938, 16.355], [3.502, 4.514, 10.797], [0.349, 7.315, 16.386], [3.596, 3.694, 6.784], [5.059, 10.08, 8.604], [8.863, 2.387, 13.418], [3.612, 4.46, 12.406], [1.02, 1.476, 11.7], [8.572, 1.796, 14.872], [2.694, 7.261, 12.291], [6.963, 6.134, 8.372], [6.933, 4.547, 8.662], [10.253, 0.443, 11.552], [4.485, 0.013, 5.394], [7.621, 3.403, 13.113], [4.47, 0.942, 7.908], [1.574, 9.909, 15.943], [0.477, 1.61, 8.051], [4.698, 9.013, 7.456], [1.615, 8.083, 7.243], [4.988, 3.705, 12.862], [10.345, 5.986, 9.477], [4.222, 6.594, 6.737], [6.965, 5.474, 15.924], [8.899, 4.044, 10.406], [10.227, 4.294, 7.394], [6.672, 10.283, 8.771], [3.318, 8.97, 10.844], [3.695, 0.996, 12.439], [5.058, 1.201, 6.391], [8.952, 1.362, 12.125], [3.952, 9.093, 5.993], [9.986, 0.079, 9.949], [4.401, 7.62, 5.457], [2.312, 8.982, 6.034], [0.42, 6.954, 7.171], [3.793, 5.153, 15.548], [8.428, 6.353, 7.669], [3.019, 3.545, 9.605], [5.656, 6.439, 7.48], [10.309, 9.733, 12.613], [4.059, 3.789, 8.332], [2.569, 1.103, 11.334], [3.135, 2.03, 10.116], [7.62, 3.439, 9.601], [4.502, 2.638, 5.94], [7.608, 0.792, 7.872], [0.862, 3.185, 7.868], [8.03, 2.126, 8.743], [7.273, 6.88, 11.337], [1.293, 7.355, 12.996], [9.783, 5.365, 10.847], [9.959, 5.845, 7.91], [2.048, 3.235, 6.768], [6.803, 8.157, 12.121], [10.395, 0.1, 8.305], [6.907, 6.979, 9.744], [1.39, 3.783, 9.295], [3.802, 5.15, 6.136], [4.643, 9.476, 10.04], [2.268, 10.137, 10.616], [8.996, 0.065, 7.443], [0.419, 4.972, 11.919], [6.451, 3.955, 12.17], [0.916, 9.347, 8.044], [0.842, 4.298, 13.34], [6.537, 3.055, 10.788], [3.666, 8.631, 12.441], [6.688, 1.162, 6.556], [2.671, 7.484, 10.635], [2.917, 7.122, 7.652], [6.488, 5.537, 11.913], [3.761, 10.471, 21.534], [3.911, 2.563, 21.428], [1.479, 0.763, 18.649], [6.705, 0.319, 25.606], [5.596, 2.381, 18.442], [4.254, 9.624, 16.13], [8.635, 6.095, 23.966], [1.384, 0.898, 21.457], [9.034, 5.473, 18.207], [9.899, 4.055, 23.224], [2.364, 3.69, 13.089], [8.271, 0.951, 19.761], [9.691, 6.912, 19.803], [1.35, 4.314, 17.427], [2.87, 1.3, 20.081], [5.655, 6.347, 20.804], [0.115, 2.407, 22.09], [5.233, 5.895, 24.475], [9.281, 7.65, 21.74], [5.634, 2.458, 22.481], [4.719, 8.064, 19.836], [3.546, 9.486, 24.434], [5.635, 10.004, 20.974], [10.285, 5.942, 22.723], [7.572, 7.673, 23.26], [1.534, 3.469, 20.796], [7.117, 8.811, 16.305], [3.539, 2.828, 18.83], [6.617, 4.896, 25.45], [9.504, 5.223, 20.926], [0.337, 7.596, 23.73], [5.465, 9.938, 24.415], [2.649, 7.488, 19.91], [6.129, 6.167, 22.739], [7.379, 2.762, 23.516], [0.784, 8.524, 19.863], [7.669, 2.73, 18.624], [9.119, 8.209, 18.283], [1.957, 2.558, 23.35], [6.389, 8.335, 21.75], [2.709, 0.63, 23.178], [6.031, 7.966, 24.586], [10.273, 3.13, 13.63], [5.197, 5.152, 17.002], [1.128, 6.111, 19.687], [6.351, 0.351, 22.798], [4.591, 4.182, 23.452], [6.442, 4.11, 21.306], [3.479, 6.626, 24.978], [2.875, 4.108, 22.409], [3.324, 5.932, 18.025], [7.63, 0.21, 15.749], [8.514, 9.352, 23.877], [9.858, 0.887, 23.321], [9.207, 0.637, 17.959], [8.87, 2.482, 25.555], [8.802, 7.287, 14.635], [1.806, 5.721, 22.943], [4.426, 1.372, 24.002], [7.866, 4.296, 19.98], [6.373, 0.111, 14.284], [8.147, 1.011, 24.436], [6.983, 9.73, 19.413], [10.151, 9.456, 22.589], [8.272, 4.138, 24.651], [2.886, 7.871, 21.824], [9.395, 10.284, 20.848], [9.113, 2.583, 20.732], [2.429, 7.754, 23.733], [1.424, 9.685, 23.482], [2.355, 4.476, 19.15], [2.065, 5.832, 16.228], [8.843, 6.493, 11.522], [5.297, 3.128, 16.659], [2.784, 7.646, 15.403], [4.511, 0.379, 19.103], [5.514, 7.672, 14.332], [7.43, 6.398, 19.977], [6.365, 1.475, 20.596], [4.154, 1.594, 14.904], [2.632, 8.629, 17.966], [0.085, 8.445, 14.464], [3.611, 6.032, 12.814], [5.843, 4.504, 18.836], [8.295, 6.892, 16.705], [6.349, 0.754, 17.214], [9.491, 9.763, 15.643], [0.314, 9.7, 18.053], [5.78, 7.119, 17.467], [6.431, 0.165, 11.823], [5.544, 9.162, 17.924], [9.69, 3.164, 16.879], [0.891, 5.162, 14.678], [3.64, 5.504, 20.66]]}, "structure_after_r2SCAN": {"cell_angstrom": [10.5, 10.5, 31.0], "elements": "Si O O Si Si Si Si O O Si Si O Si O O O O O O Si O O Si O O O O Si O Si O Si O O O O O O Si O O O Si O Si O Si Si O Si O Si Si O O Si O O O O O O O Si O Si O O O O O O O O O O Hf O O O O O O Hf Hf O Hf Hf Hf Hf O Hf O O Hf Hf Hf O O O O O O Hf Hf O O O O O O O Hf O O Hf O O O O O Hf O Hf O O O O O O O Hf O Hf O Hf Hf O O O Hf O Hf Hf O O O O Ba O O Ba O Pa O O Pa O O Pa O Ba Pa Ba O O", "tags": "1110011111001010100011011001101010001010101110000111001010011011011101011112112112111111121112112111212211211121221112212111221212211211211122111111111111111111111111", "positions_angstrom": [[2.589, 8.923, 16.142], [3.507, 4.457, 10.801], [0.119, 7.274, 16.319], [3.596, 3.694, 6.784], [5.059, 10.08, 8.604], [8.827, 2.371, 13.388], [3.571, 4.443, 12.415], [0.992, 1.446, 11.659], [8.529, 1.718, 14.811], [2.58, 7.236, 12.187], [6.963, 6.134, 8.372], [6.933, 4.547, 8.662], [10.197, 0.449, 11.522], [4.485, 0.013, 5.394], [7.619, 3.434, 13.101], [4.47, 0.942, 7.908], [1.351, 9.889, 15.757], [0.477, 1.61, 8.051], [4.698, 9.013, 7.456], [1.615, 8.083, 7.243], [4.965, 3.723, 12.877], [10.344, 5.996, 9.47], [4.222, 6.594, 6.737], [6.844, 5.406, 15.829], [8.894, 4.039, 10.369], [10.227, 4.294, 7.394], [6.672, 10.283, 8.771], [3.286, 8.955, 10.792], [3.664, 0.958, 12.355], [5.058, 1.201, 6.391], [8.909, 1.398, 12.058], [3.952, 9.093, 5.993], [9.957, 0.074, 9.924], [4.401, 7.62, 5.457], [2.312, 8.982, 6.034], [0.42, 6.954, 7.171], [3.652, 5.222, 15.43], [8.428, 6.353, 7.669], [3.013, 3.525, 9.597], [5.656, 6.439, 7.48], [10.21, 9.74, 12.578], [4.059, 3.789, 8.332], [2.53, 1.068, 11.262], [3.092, 1.989, 10.041], [7.602, 3.434, 9.606], [4.502, 2.638, 5.94], [7.608, 0.792, 7.872], [0.862, 3.185, 7.868], [8.03, 2.126, 8.743], [7.247, 6.886, 11.326], [1.122, 7.354, 12.748], [9.761, 5.358, 10.824], [9.959, 5.845, 7.91], [2.048, 3.235, 6.768], [6.758, 8.176, 12.077], [10.395, 0.1, 8.305], [6.899, 6.99, 9.728], [1.39, 3.783, 9.295], [3.802, 5.15, 6.136], [4.628, 9.48, 10.031], [2.23, 10.111, 10.532], [8.996, 0.065, 7.443], [0.402, 4.89, 11.846], [6.425, 3.973, 12.175], [0.916, 9.347, 8.044], [0.796, 4.259, 13.288], [6.515, 3.067, 10.79], [3.545, 8.613, 12.397], [6.688, 1.162, 6.556], [2.681, 7.462, 10.528], [2.917, 7.122, 7.652], [6.447, 5.55, 11.894], [3.475, 10.414, 21.366], [3.632, 2.503, 21.278], [1.169, 0.716, 18.488], [6.425, 0.27, 25.449], [5.339, 2.352, 18.348], [4.058, 9.554, 15.897], [8.355, 6.047, 23.809], [1.113, 0.857, 21.313], [8.8, 5.475, 18.058], [9.619, 4.006, 23.068], [2.325, 3.651, 13.076], [7.999, 0.898, 19.603], [9.463, 6.858, 19.654], [1.189, 4.282, 17.274], [2.579, 1.252, 19.935], [5.417, 6.243, 20.636], [-0.164, 2.359, 21.964], [4.953, 5.847, 24.318], [9.051, 7.605, 21.572], [5.348, 2.423, 22.352], [4.48, 8.015, 19.649], [3.266, 9.438, 24.277], [5.357, 9.957, 20.845], [10.01, 5.894, 22.583], [7.292, 7.625, 23.103], [1.272, 3.407, 20.615], [6.892, 8.822, 16.214], [3.286, 2.766, 18.683], [6.337, 4.848, 25.293], [9.316, 5.154, 20.758], [0.057, 7.548, 23.573], [5.185, 9.889, 24.258], [2.418, 7.455, 19.732], [5.832, 6.129, 22.576], [7.099, 2.713, 23.359], [0.567, 8.499, 19.598], [7.42, 2.707, 18.488], [8.865, 8.187, 18.167], [1.677, 2.51, 23.194], [6.129, 8.293, 21.588], [2.429, 0.582, 23.021], [5.751, 7.917, 24.429], [10.256, 3.076, 13.617], [5.046, 5.148, 16.9], [0.91, 6.072, 19.504], [6.07, 0.302, 22.642], [4.311, 4.134, 23.296], [6.199, 4.074, 21.173], [3.199, 6.578, 24.821], [2.596, 4.06, 22.273], [3.142, 5.921, 17.908], [7.516, 0.186, 15.764], [8.234, 9.304, 23.72], [9.578, 0.838, 23.164], [8.89, 0.578, 17.748], [8.59, 2.434, 25.398], [8.684, 7.243, 14.478], [1.526, 5.673, 22.786], [4.146, 1.324, 23.845], [7.649, 4.242, 19.878], [6.285, 0.159, 14.246], [7.867, 0.963, 24.279], [6.69, 9.691, 19.255], [9.878, 9.408, 22.449], [7.991, 4.09, 24.494], [2.604, 7.813, 21.648], [9.147, 10.244, 20.661], [8.837, 2.524, 20.589], [2.149, 7.706, 23.576], [1.144, 9.637, 23.325], [2.146, 4.431, 19.048], [1.913, 5.828, 16.159], [8.812, 6.472, 11.5], [5.09, 3.132, 16.566], [2.458, 7.652, 15.155], [4.229, 0.324, 18.948], [5.384, 7.685, 14.233], [7.221, 6.329, 19.892], [6.104, 1.43, 20.434], [4.042, 1.553, 14.868], [2.486, 8.599, 17.742], [-0.04, 8.345, 14.354], [3.501, 6.028, 12.752], [5.574, 4.49, 18.757], [8.095, 6.9, 16.564], [6.075, 0.727, 17.096], [9.32, 9.6, 15.611], [0.046, 9.646, 17.846], [5.69, 7.079, 17.349], [6.371, 0.202, 11.829], [5.254, 9.144, 17.798], [9.487, 3.176, 16.84], [0.792, 5.218, 14.548], [3.383, 5.434, 20.519]]}, "run_times": ["melt and quench of 2 cells with the learned potential PET-MAD, 64 runs (166 atoms): 2,533 to 7,048 s each on 4 vCPUs (AMD EPYC, Intel Xeon).", "r²SCAN relaxation, 128 runs (166 atoms): 292 to 1,799 s each on 16 vCPUs (AMD EPYC, Intel Xeon).", "HSE06 single point, 4 runs (166 atoms): 450 to 884 s each on 16 vCPUs (AMD EPYC, Intel Xeon)."]}